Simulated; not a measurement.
{"formula": "CaLaFeVO6", "space_group": "Pc", "property": "relaxed structure and formation energy", "method": {"name": "r²SCAN+U (U = 2.5 eV on Fe and 1 eV on V)", "program": "dft", "known_error": "On oxides and halides with a U in our tests, it missed measured formation enthalpies by 0.03 eV per atom and volumes by 1% on average. Its competing phases and elements may have used one too. Put on one zero, their energies agreed within 0.13 meV per atom in nine of ten, but about one magnetic run in fifty ended in another state."}, "notes": ["A learned potential took the relaxation's first steps, and DFT finished it. No distortion of lower symmetry was looked for, except any that an order of spins or orbitals brings, so the crystal may be unstable against one.", "The hull is built from a list of measured and predicted phases of these elements, in the same method. Most of those were relaxed by a learned potential and then loosely by DFT, which in a few left the potential's cell as it was.", "The energies of the metals with a U, and of O₂, F₂ and Cl₂, each have a shift that is fitted to measured formation enthalpies.", "A label such as O1 counts that element's sites, in the structure's order.", "The formation energy is relative to fcc Ca, double hcp La, Fe's fitted energy, V's fitted energy and O₂'s fitted energy.", "The relaxed crystal is itself among the listed phases, one from the Materials Project.", "In our tests on oxides, the gap in r²SCAN with a U missed measured ones by 0.5 eV on average, and was about as often too wide as too narrow.", "r²SCAN+U can choose the wrong magnetic order, or give one to a crystal that really has none."], "caution": "Some of these results are doubtful; see the notes after them.", "values": {"formation_energy_eV_per_atom": -2.882, "energy_above_hull_meV_per_atom": 18, "band_gap_eV": 0.97, "gap_is_direct": true, "least_direct_gap_eV": 0.97, "density_g_per_cm3": 5.49, "volume_Å3_per_atom": 11.54, "magnetic_order": "antiferromagnetic", "kind_of_order_is_decided_in_this_method": true, "net_moment_μB_per_formula_unit": 0.0, "dimensions_of_bonding": 3, "is_polar": true, "nearest_neighbours_Å": {"V–O": 1.86, "Fe–O": 2.0, "Ca–O": 2.38, "La–O": 2.41}, "neighbours": {"Ca": "8 O at 2.38 to 2.71 Å [2 more O at 3.12 to 3.13 Å]", "La": "10 O at 2.41 to 3.06 Å [2 more O at 3.20 to 3.21 Å]", "Fe": "6 O at 2.00 to 2.04 Å [FeO₆ octahedron]", "V": "6 O at 1.86 to 1.98 Å [VO₆ octahedron]", "O1 and O3": "1 V at 1.96 to 1.97 Å, 1 Fe at 2.00 to 2.01 Å (V–O–Fe 158°), 1 La at 2.41 Å and 2 Ca at 2.55 to 2.71 Å", "O2 and O6": "1 V at 1.96 to 1.98 Å, 1 Fe at 2.00 to 2.02 Å (V–O–Fe 154 to 155°), 1 Ca at 2.38 to 2.39 Å and 2 La at 2.62 to 2.74 Å", "O4": "1 V at 1.86 Å, 1 Fe at 2.04 Å (V–O–Fe 153°), 1 Ca at 2.39 Å and 2 La at 2.59 and 3.04 Å", "O5": "1 V at 1.88 Å, 1 Fe at 2.02 Å (V–O–Fe 158°), 1 La at 2.44 Å and 1 Ca at 2.48 Å"}, "shortest_distances_of_other_pairs_Å": {"Ca–V": 3.17, "Ca–Fe": 3.18, "La–Fe": 3.22, "La–V": 3.23, "Ca–La": 3.76, "Fe–V": 3.79}, "lowest_mixture_of_other_formulas": [{"formula": "LaFeO3", "space_group": "Pnma", "share_of_atoms": 0.406, "formation_energy_eV_per_atom": -2.848, "structure_is_from": "the Materials Project"}, {"formula": "Ca3LaV4O12", "space_group": "P1", "share_of_atoms": 0.377, "formation_energy_eV_per_atom": -3.035, "structure_is_by_analogy": true}, {"formula": "Ca10V6O25", "space_group": "P-6", "share_of_atoms": 0.119, "formation_energy_eV_per_atom": -3.032, "structure_is_from": "the Materials Project"}, {"formula": "Ca6Fe7V3O24", "space_group": "I-43d", "share_of_atoms": 0.097, "formation_energy_eV_per_atom": -2.49, "structure_is_from": "the Materials Project"}, {"formula": "Fe", "share_of_atoms": 0.002}], "energy_above_that_mixture_meV_per_atom": 18}, "structure": {"cell": {"a": 5.472, "b": 5.54, "c": 9.368, "beta": 125.65}, "sites": [["Ca", "2a", 0, 0.2072, 0], ["La", "2a", 0.4787, 0.2789, 0.4996], ["Fe", "2a", 0.2374, 0.251, 0.7507], ["V", "2a", 0.7361, 0.2498, 0.2486], ["O", "2a", 0.0558, 0.033, 0.2877], ["O", "2a", 0.4122, 0.4581, 0.2092], ["O", "2a", 0.486, 0.0302, 0.7132], ["O", "2a", 0.5791, 0.2627, 0.0114], ["O", "2a", 0.9118, 0.2327, 0.4902], ["O", "2a", 0.9905, 0.4652, 0.793]], "relaxed_in": "r²SCAN+U (U = 2.5 eV on Fe and 1 eV on V)", "before_relaxation": {"source": "a calculated one from the Materials Project", "space_group": "Pc", "cell": {"a": 5.526, "b": 5.594, "c": 9.466, "beta": 125.53}, "sites": [["Ca", "2a", 0, 0.2096, 0], ["La", "2a", 0.4743, 0.2812, 0.4987], ["Fe", "2a", 0.2358, 0.25, 0.75], ["V", "2a", 0.735, 0.2495, 0.2484], ["O", "2a", 0.0583, 0.0333, 0.291], ["O", "2a", 0.4089, 0.4614, 0.2063], ["O", "2a", 0.4774, 0.0305, 0.7074], ["O", "2a", 0.5795, 0.2646, 0.0096], ["O", "2a", 0.9019, 0.2311, 0.4902], ["O", "2a", 0.9935, 0.4664, 0.7948]]}}, "notes_on_the_results": {"notes": ["One compound that might be among its lowest competing phases, Ca₃Fe₂V₃O₁₂ (structure by analogy, space group Ia-3d, with 80 atoms in its primitive cell), went uncalculated, so the energy above the hull may be too low.", "Another structure of this formula, one from the Materials Project in space group P1, lies 5 meV per atom above the crystal, which counts as a tie, and has nearly the same volume.", "The lowest calculated mixture of competing phases rests on the fitted energy of Fe, with which that metal's compounds are usually off by 0.1 eV for each of its atoms, and seldom by over 0.3. Alloys and other metal-rich compounds of Fe are left out in r²SCAN+U, and one of them might lower the mixture.", "Occupations of the d shells' natural orbitals, out of 1 for each spin, with U = 2.5 eV on Fe and 1 eV on V: Fe, majority 1.00 × 3, 0.99 × 2 and minority 0.26, 0.24, 0.13, 0.10 × 2; V, majority 0.97, 0.37, 0.28, 0.22 × 2 and minority 0.32, 0.31, 0.19, 0.18, 0.13.", "The electrons with a U may settle in several states, and this is the lowest that a search found in this cell.", "The band gap is direct, at the zone-boundary point k = (0.5, 0.5, −0.5). The valence bands are as high at the zone-boundary point k = (0.5, 0.5, 0), to within 0.01 eV. Here k is in the reciprocal axes of the conventional cell."]}, "run_times": {"relaxation_and_ground_state": ["The learned potential PET-OMat, first guess at the structure, which DFT may not use (20 atoms): 12 s on 4 vCPUs (AMD EPYC).", "r²SCAN+U single point, 6 runs (20 atoms): from 25 s (24 k-points, spin-polarised, light settings) to 68 s (36 k-points, spin-polarised) on 4 vCPUs (AMD EPYC), summing to 4.2 min.", "r²SCAN+U single point, 31 runs (spin-polarised): from 19 s (20 atoms, 96 k-points, light settings) to 88 s (20 atoms, 200 k-points) on 16 vCPUs, summing to 20 min.", "r²SCAN+U search for the lowest filling of the orbitals, 3 runs (20 atoms, 12 k-points, spin-polarised, light settings): 30 s to 3.6 min each on 4 vCPUs (AMD EPYC), summing to 7.7 min.", "r²SCAN+U relaxation, 4 runs (20 atoms, spin-polarised): from 36 s (36 k-points, 7 steps) to 64 s (96 k-points, 7 steps) on 16 vCPUs (AMD EPYC), summing to 3.4 min.", "r²SCAN+U single point with band energies, 2 runs (20 atoms, 200 k-points, spin-polarised): 65 s (bands at 61 k-points) and 2.1 min (bands at 281 k-points) on 16 vCPUs (AMD EPYC).", "Together these used 7.9 vCPU-hours."]}}